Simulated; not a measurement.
{"film": "amorphous Hf₂Si₂O₅N₂", "guest": "Y", "method": "Plane-wave PAW DFT in our DFT code, at Γ, in fixed periodic cells with one added atom of the guest. Many starts were proposed by a learned potential, and r²SCAN found every structure here, with a cutoff of 330 eV, coarse grids and a held total spin. Energies are single points at those structures, with a free spin and the program's search for lower electronic states, in r²SCAN, r²SCAN+rVV10 and PBEsol at 570 eV, and in HSE06 and DD-PBE0 at 510 eV. (The cutoffs are smooth, and the program's warnings quote their upper ends, 10% higher.) Another method may prefer another site, spin or path than r²SCAN's. DD-PBE0 is PBE0 with 1/ε∞ of exact exchange, here 0.27. A full shell with a wide gap was tested for a magnetic state only in r²SCAN. There is no spin–orbit coupling, and no thermal or zero-point term. A cell's highest filled and lowest empty Kohn–Sham levels are given where they lie at the guest, shifted for its images, which can put them outside the gap.", "cells": "The film is modelled by 6 periodic cells, with no surface, which were chosen from 12 for a low energy, a wide gap and few dangling bonds. First the learned potential PET-MAD-S 1.6 quenched them from the melt at a median rate of about 70 K/ps, with springs to keep hot anions from pairing. r²SCAN, in an earlier build of our DFT code, then aged each by keeping whichever of over 100 local disturbances lowered it, and r²SCAN+rVV10 relaxed it to zero stress. This record uses 2 of them.", "check_against_measurements": "We found no measured energy of solution or charge level to check these against. Ten ions' bonds in silica, two silicate glasses and As₂Se₃ were a mean of 3.7% from those in X-ray absorption, and mostly too long, which missed our mark of 3%. The measured ions have compensating charges nearby, which these lack, and six are in a glass of another composition.", "known_errors": "Cells scatter by a median 0.14 eV, and in 10 trials another seed's first search moved the stablest energy by a mean of 0.15 eV (each about 6% of a typical one), and at worst by 0.65 eV. In cells four times as large, 9 energies at charge +1 moved by a mean of 0.02 eV (about 1%), 16 at +2 by 0.10 eV (2%), and 10 at higher charges by 0.25 eV (5%), and at worst by 0.53 eV. About a tenth of charged sites have a potential that is centred away from the guest, and can be further off. VASP's r²SCAN, at the same structures, differed from 21 energies of solution by a mean of 0.04 eV (1.5%). A search twice as hard found a site over 0.1 eV lower for 16 of 81 charges, and ended that much higher for 3. Real films have rarer and deeper sites, and other defects, than a few small cells do, and their density may differ.", "film_alone": {"atoms_in_a_cell": {"Hf": 20, "N": 20, "O": 50, "Si": 20}, "density_g_per_cm3": 6.31, "r²SCAN_permittivity_at_Γ_as_a_median_of_three_cells": {"static": 11.9, "optical": 3.76}, "gap_at_Γ_eV": {"r²SCAN": 3.48, "r²SCAN+rVV10": 3.44, "PBEsol": 3.03, "HSE06": 4.38, "DD-PBE0": 5.3}}, "definitions": "An energy of solution is that of moving one atom from its own crystal (hcp Y, relaxed in each semilocal method on a dense mesh), or from the vacuum, to the lowest site found in a cell. Any electrons go to or from the middle of that method's gap. A real contact sets another Fermi level, and each eV higher adds the charge × 1 eV, so a negative energy needn't mean that the metal dissolves. A charge is the whole cell's, and needn't be the guest's oxidation state. Its images are corrected by Kumagai and Oba's scheme. Charges from 0 to +3 were tried. A learned potential relaxed over 100 starts in a cell, in its voids and its bonds, and at each charge r²SCAN relaxed the lowest few and some others. The guest replaces no atom, so a slow reaction with the film could end lower. A charge has values only if r²SCAN leaves no loose electron, hole or spin in the film in at least half of the cells, though the film's own bonds may take up or give a pair of electrons. A level under 0 or over the gap lies in a band. Two of the film's atoms count as bonded up to 0.33 Å over their covalent radii's sum, unless both are Si, Ge, B or P and they share two or more N, O or C neighbours. A bond is listed as broken or made only if their distance also changes by over 0.5 Å, and a metal's contacts with metals, Si or Ge aren't listed.", "stablest_charge_at_mid-gap": {"r²SCAN": "+3", "r²SCAN+rVV10": "+3", "PBEsol": "+3", "HSE06": "+3", "DD-PBE0": "+3"}, "its_mean_energy_of_solution_eV": {"from_its_crystal": {"r²SCAN": -3.31, "r²SCAN+rVV10": -3.63, "PBEsol": -3.29}, "from_the_free_atom": {"r²SCAN": -7.42, "r²SCAN+rVV10": -7.96, "PBEsol": -7.9, "HSE06": -7.55, "DD-PBE0": -7.68}}, "references'_moments_μB": {"the_free_atom": 1.0, "an_atom_of_its_crystal": {"r²SCAN": 0.7, "r²SCAN+rVV10": 0.6, "PBEsol": 0.0}}, "mean_charge_levels_over_the_valence_edge_eV": {"r²SCAN": {"+3/+1": 2.2}, "r²SCAN+rVV10": {"+3/+1": 2.17}, "PBEsol": {"+3/+1": 1.91}, "HSE06": {"+3/+1": 2.84}, "DD-PBE0": {"+3/+1": 3.33}}, "methods_agree_on": {"the_stablest_charge": true, "the_sign_from_its_crystal": true, "the_sign_from_the_free_atom": true}, "by_charge": {"+1": {"mean_from_its_crystal_eV": {"r²SCAN": -2.4, "r²SCAN+rVV10": -2.73, "PBEsol": -2.5}, "mean_from_the_free_atom_eV": {"r²SCAN": -6.51, "r²SCAN+rVV10": -7.06, "PBEsol": -7.11, "HSE06": -6.25, "DD-PBE0": -6.32}, "r²SCAN_lowest_sites": {"cell 1": {"from_its_crystal_eV": -2.58, "charge_correction_in_that_eV": 0.23, "film's_bonds_changed": {"broken": {"Hf–O": 4, "Hf–N": 2, "Si–O": 1}, "made": {"Hf–N": 2, "Hf–O": 7}}, "neighbours_Å": "O 2.11, O 2.35, O 2.36, O 2.40, N 2.53, N 2.56, N 2.67", "guest's_Bader_charge_e": 2.22, "cell's_moment_μB": 0, "atoms_within_3.6_Å_of_the_guest_xyz": "O -0.53 2.00 -0.44; O 1.19 -2.02 -0.04; O 2.15 0.48 -0.84; O -0.48 -1.48 1.82; N -1.82 -1.70 -0.46; N -0.98 0.08 -2.36; N 1.76 0.25 1.99; Si -1.66 -1.48 -2.20; Hf 1.50 -1.83 2.21; Hf -0.39 -3.23 -0.36; O -3.21 0.55 -0.46; Si -3.20 -0.93 0.29; Si -1.20 3.17 0.43; Hf 2.84 -1.44 -1.31; Si 1.06 1.20 3.19; O -0.55 0.89 3.43"}, "cell 2": {"from_its_crystal_eV": -2.22, "charge_correction_in_that_eV": 0.19, "film's_bonds_changed": {"broken": {"Hf–O": 2, "Si–N": 1, "Si–O": 1}, "made": {"Hf–O": 3}}, "neighbours_Å": "O 2.18, N 2.20, O 2.29, O 2.42, O 2.43, O 2.44, O 2.45", "guest's_Bader_charge_e": 2.24, "cell's_moment_μB": 0, "atoms_within_3.6_Å_of_the_guest_xyz": "O -1.91 1.04 -0.10; N -0.32 0.81 -2.02; O -1.41 -1.80 0.13; O 0.26 2.13 1.11; O 0.99 -2.22 0.15; O 2.30 0.00 0.80; O 0.16 -0.34 2.42; Si -0.31 -2.91 0.84; Hf 1.63 1.23 2.37; Si 0.77 0.62 -3.23; O 2.26 0.79 -2.44; Hf -2.12 1.64 -2.15; Si -1.86 -2.72 -1.21; Hf -2.14 2.69 0.87"}}}, "+2": {"mean_from_its_crystal_eV": {"r²SCAN": -2.66, "r²SCAN+rVV10": -2.97, "PBEsol": -2.62}, "mean_from_the_free_atom_eV": {"r²SCAN": -6.77, "r²SCAN+rVV10": -7.31, "PBEsol": -7.23, "HSE06": -6.71, "DD-PBE0": -6.82}, "r²SCAN_lowest_sites": {"cell 1": {"from_its_crystal_eV": -2.66, "charge_correction_in_that_eV": 0.56, "film's_bonds_changed": {"broken": {"Hf–N": 1, "Si–N": 1}, "made": {"Si–N": 1}}, "neighbours_Å": "O 2.23, O 2.23, O 2.25, N 2.27, O 2.43, N 2.51, O 2.79", "guest's_Bader_charge_e": 2.21, "cell's_moment_μB": 1.0, "atoms_within_3.6_Å_of_the_guest_xyz": "O 2.15 0.08 0.58; O 0.45 2.17 0.28; O -0.02 -0.90 2.06; N 0.57 -1.54 -1.57; O -2.00 -1.29 -0.50; N -1.82 1.26 -1.19; O -1.41 1.26 2.05; Si -2.96 0.05 -0.80; Si 2.47 -1.47 1.14; Hf -1.55 2.78 0.47; Hf -0.92 -2.80 -1.37; Hf 2.16 2.17 1.28; N 1.50 -2.83 1.13; Si 1.39 -1.41 -3.00"}, "cell 2": {"from_its_crystal_eV": -2.66, "charge_correction_in_that_eV": 0.67, "film's_bonds_changed": {"broken": {"Hf–O": 2}, "made": {"Hf–O": 2}}, "neighbours_Å": "O 2.14, O 2.20, O 2.30, O 2.46, O 2.52, N 3.07", "guest's_Bader_charge_e": 2.06, "cell's_moment_μB": 1.0, "guest's_Hirshfeld_moment_μB": 0.28, "atoms_within_3.6_Å_of_the_guest_xyz": "O 1.81 0.95 -0.63; O -0.67 1.05 1.82; O -0.46 2.22 -0.39; O 1.79 -1.05 1.32; O -2.21 0.53 -1.08; Si -1.72 2.09 -1.36; N -0.98 -1.00 -2.73; Hf 0.86 -2.83 1.44; Hf 2.97 -0.45 -1.69; O 2.37 -2.22 -1.18; Hf -0.01 3.11 1.51; Si -2.70 -0.73 -2.07"}}}, "+3": {"mean_from_its_crystal_eV": {"r²SCAN": -3.31, "r²SCAN+rVV10": -3.63, "PBEsol": -3.29}, "mean_from_the_free_atom_eV": {"r²SCAN": -7.42, "r²SCAN+rVV10": -7.96, "PBEsol": -7.9, "HSE06": -7.55, "DD-PBE0": -7.68}, "r²SCAN_lowest_sites": {"cell 1": {"from_its_crystal_eV": -3.37, "charge_correction_in_that_eV": 1.18, "film's_bonds_changed": {"broken": {"Hf–N": 1, "Si–N": 1}, "made": {"Hf–O": 1, "Si–N": 1}}, "neighbours_Å": "O 2.23, O 2.25, O 2.25, N 2.27, O 2.42, N 2.50, O 2.78", "guest's_Bader_charge_e": 2.21, "cell's_moment_μB": 0, "atoms_within_3.6_Å_of_the_guest_xyz": "O 2.15 0.08 0.58; O 0.46 2.18 0.30; O 0.03 -0.90 2.07; N 0.56 -1.54 -1.57; O -2.01 -1.27 -0.46; N -1.81 1.27 -1.17; O -1.39 1.24 2.06; Si 2.43 -1.47 1.15; Si -2.97 0.06 -0.78; Hf -1.55 2.79 0.47; Hf -0.94 -2.79 -1.37; Hf 2.17 2.16 1.27; N 1.48 -2.85 1.13; Si 1.40 -1.41 -3.00"}, "cell 2": {"from_its_crystal_eV": -3.25, "charge_correction_in_that_eV": 1.36, "film's_bonds_changed": {"broken": {"Hf–O": 2}, "made": {"Hf–O": 4}}, "neighbours_Å": "O 2.10, O 2.19, O 2.27, O 2.42, O 2.46, N 2.93", "guest's_Bader_charge_e": 2.25, "cell's_moment_μB": 0, "atoms_within_3.6_Å_of_the_guest_xyz": "O 1.77 0.92 -0.65; O -0.68 0.96 1.85; O -0.44 2.21 -0.31; O 1.71 -1.13 1.29; O -2.18 0.54 -1.00; N -0.89 -0.98 -2.62; Si -1.68 2.09 -1.31; Si -2.64 -0.74 -1.97; Hf 3.01 -0.48 -1.66; Hf -0.04 3.08 1.62; Hf 1.02 -2.98 1.60; N -2.46 -2.26 -1.21; O -0.01 -3.35 -1.27"}}}}, "charges_with_no_value": {"0": "In r²SCAN an electron lies in the film, away from the guest, in most or all of the cells."}, "doubts": ["Some of these results are doubtful; see the notes after them."], "notes_on_the_results": {"doubts": ["At charge +2 in cell 1, in r²SCAN, r²SCAN+rVV10, PBEsol, HSE06 and DD-PBE0, an electron lies in the film, away from the guest.", "At charge +2 in cell 2, in PBEsol, much of the spin lies in the film, away from the guest."]}, "run_times": ["the guest's starting places, by geometry alone, 2 runs: 13 to 21 s each on 4 vCPUs (AMD EPYC 9755).", "relaxations with a learned potential, and not DFT, 16 runs (111 atoms): 6 to 35 s each on one shared H100.", "relaxations at each charge, in r²SCAN at the searches' cutoff, in our DFT code, 2 runs (111 atoms): 115 to 193 s each on one H100.", "single points in r²SCAN, then r²SCAN+rVV10, then PBEsol, with the search for lower states, in our DFT code, 8 runs (110 to 111 atoms): 100 to 592 s each on 8 vCPUs (AMD EPYC, AMD EPYC 9755).", "single points in HSE06, then DD-PBE0, with the search for lower states, in our DFT code, 2 runs (110 atoms): 17 to 23 s each on one H200.", "relaxations at each charge, in r²SCAN at the searches' cutoff, in our DFT code (111 atoms): 342 s on 4 vCPUs (AMD EPYC 9755).", "single points in HSE06, then DD-PBE0, with the search for lower states, in our DFT code, 6 runs (111 atoms): 19 to 45 s each on one H100.", "relaxations of the film with the guest taken out, in r²SCAN at the searches' cutoff, in our DFT code, 2 runs (110 atoms): 647 to 743 s each on 4 vCPUs (AMD EPYC 9755).", "single points in r²SCAN, with the search for lower states, in our DFT code, 2 runs (110 atoms): 150 to 292 s each on 8 vCPUs (AMD EPYC 9755).", "the free atom in r²SCAN, in our DFT code (1 atoms): 145 s on 8 vCPUs (AMD EPYC).", "the free atom in r²SCAN+rVV10, in our DFT code (1 atoms): 207 s on 8 vCPUs (AMD EPYC).", "the free atom in PBEsol, in our DFT code (1 atoms): 84 s on 8 vCPUs (AMD EPYC).", "the free atom in HSE06, in our DFT code (1 atoms): 171 s on 8 vCPUs (AMD EPYC).", "the free atom in DD-PBE0, in our DFT code (1 atoms): 225 s on 8 vCPUs (Intel Xeon).", "the guest's own crystal, relaxed in r²SCAN, in our DFT code (2 atoms): 64 s on 8 vCPUs (AMD EPYC).", "the guest's own crystal, relaxed in r²SCAN+rVV10, in our DFT code (2 atoms): 63 s on 8 vCPUs (AMD EPYC).", "the guest's own crystal, relaxed in PBEsol, in our DFT code (2 atoms): 26 s on 8 vCPUs (AMD EPYC)."]}